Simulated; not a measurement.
{"formula": "Nd2CuO4", "space_group": "I4/mmm", "property": "relaxed structure and ground state", "method": {"name": "PBEsol", "program": "VASP 6.6.1", "in_general": "The crystal is relaxed with density functional theory in VASP, a plane-wave PAW code, using PBEsol, a GGA functional, with spin. DFT starts from a learned potential's guess (PET-MAD or PET-OMat) where that lies near the starting structure, and from the starting structure too where the guess goes far. A few collinear magnetic orders are tried wherever a moment survives, and the relaxation keeps the starting symmetry unless such an order lowers it. All this is at 0 K, for perfectly ordered crystals, without zero-point energy, spin–orbit coupling, a Hubbard U or long-range dispersion forces. VASP gives the energies, forces and stresses, and our own optimiser moves the atoms and the cell, with the stress corrected for the finite cutoff.", "caveats": ["Holding 4f in the core can leave false steps in formation energy against La and Lu, which keep it in the valence. We haven't measured them in PBEsol. A frozen 4f shell overstates the lanthanides' contraction. In our r²SCAN tests against measured cells, insulators' volumes were typically 2% too large with Pr or Nd and 1 to 2% too small with Dy to Tm, against 0.5% too large with Y, La or Lu.", "Our PAW files hold the 4f electrons of Nd in the core, as those of a trivalent ion, so its 4f moments and levels are left out unless a method treats that shell by name."]}, "notes": ["Nd is calculated as trivalent, with its 4f electrons held in the core, so their moment and levels are left out.", "Holding 4f in the core can leave false steps in formation energy against La and Lu, which keep it in the valence. We haven't measured them in PBEsol. A frozen 4f shell overstates the lanthanides' contraction. In our r²SCAN tests against measured cells, insulators' volumes were typically 2% too large with Pr or Nd and 1 to 2% too small with Dy to Tm, against 0.5% too large with Y, La or Lu."], "values": {"volume_Å3_per_atom": 13.37, "density_g_per_cm3": 7.38, "formation_energy_eV_per_atom": -2.638, "band_gap_eV": 0.0, "magnetic_order_without_4f_moments": "none"}, "structure": {"cell": {"a": 3.921, "c": 12.179}, "sites": [["Nd", "4e", 0, 0, 0.3509], ["Cu", "2a", 0, 0, 0], ["O", "4c", 0, 0.5, 0], ["O", "4d", 0, 0.5, 0.25]], "relaxed_in": "PBEsol", "starting_structure": "a measured one from the Crystallography Open Database", "before_relaxation": {"space_group": "I4/mmm", "cell": {"a": 3.949, "c": 12.187}, "sites": [["Nd", "4e", 0, 0, 0.3511], ["Cu", "2a", 0, 0, 0], ["O", "4c", 0, 0.5, 0], ["O", "4d", 0, 0.5, 0.25]]}}, "measured": ["Measured at 293 K: a = 3.949 Å and c = 12.187 Å (Makarova et al., Acta Crystallographica B, 1996; COD 2101454). The relaxed volume is 1.5% smaller. In the measured cell, the relaxed fractional coordinates put every atom within 0.01 Å of its measured place."], "notes_on_the_results": {"notes": ["Relaxed Nd₂CuO₄: space group I4/mmm, 7 atoms in the primitive cell, 13.37 Å³ per atom, 7.38 g/cm³", "Neighbours: Nd has 8 O (4 at 2.31 and 4 at 2.67 Å) [NdO₈ cube]. Cu has 4 O at 1.96 Å [CuO₄ square]. O1 has 2 Cu at 1.96 Å (180° apart) and 4 Nd at 2.67 Å. O2 has 4 Nd at 2.31 Å. The shortest Nd–Cu distance is 3.31 Å, Nd–Nd 3.63 Å and Cu–Cu 3.92 Å.", "Formation energy: −2.638 eV per atom, from double hcp Nd (space group P6_3/mmc), fcc Cu (space group Fm-3m) and O₂ molecules.", "Magnetism: no moments. Nd's 4f moment is left out, since its 4f electrons are held in the core.", "No state is clearly lower than this one, of those found from five collinear starts. On the structure relaxed from parallel spins, rougher runs with fewer k-points give the states these energies in meV per Cu, by the share of Cu–Cu pairs that are opposed: all at 3.92 Å (0.2 μB on Cu), −8.6; parallel (0.2 μB on Cu), −5.3; no moments, 0. With the full k-points, and relaxed only where that promised a gain, the lowest of them lies 0.3 meV per Cu below this state, which is too little to count.", "Band gap (PBEsol): none, so it is a metal. The density of states at the Fermi level, averaged over about 0.1 eV, is 0.11 per eV per atom."]}, "run_times": {"this_calculation": ["VASP, PBEsol single point, 14 runs: from 13 s (7 atoms, 200 k-points, light settings) to 3.7 min (14 atoms, 256 k-points, spin-polarised) on 16 vCPUs, summing to 16 min.", "The learned potential PET-OMat, finite-difference Hessian to precondition DFT's relaxation (7 atoms): 9 s on 4 vCPUs (Intel Xeon).", "VASP, PBEsol relaxation (7 atoms, 243 k-points, 3 steps): 35 s on 16 vCPUs (AMD EPYC).", "VASP, PBEsol single point with band energies (7 atoms, 512 k-points, bands at 127 k-points): 39 s on 16 vCPUs (AMD EPYC).", "Together these used 4.6 vCPU-hours."]}}